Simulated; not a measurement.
{"formula": "BaTeF6", "space_group": "C2/m", "property": "effective masses", "method": {"name": "r²SCAN without spin–orbit coupling or phonons, as the bare bands' conductivity masses, averaged over each edge's carriers at 300 K", "program": "The DFT code and BoltzTraP2 26.3.1", "known_error": "In our tests against HSE06 with spin–orbit coupling, r²SCAN's mean masses were 8% off for the electrons of 12 semiconductors and 13% off for the holes of nine, which were mostly too light."}, "notes": ["A carrier's mass is the harmonic mean over directions.", "The distance to the next band is the least at one k-point, among the states within 0.1 eV of the edge.", "Spin–orbit coupling on its heavy atoms can change the masses markedly.", "Coordinates of k are in the reciprocal axes of the conventional cell.", "The remaining notes are on the crystal's structure and ground state.", "The gap of a halide in r²SCAN is typically 25 to 35% too narrow, by our tests.", "With spin–orbit coupling a gap in r²SCAN is usually too narrow, so it needn't be nearer the real one than the gap without."], "caution": "The crystal's structure or ground state is in some doubt; see the notes after the results.", "values": {"electron_mass_mₑ": 2.1, "electron_masses_by_direction_mₑ": {"at 2° from the normal to the bc plane": 1.9, "along b": 2.2, "at 2° from c": 2.3}, "electron_density_of_states_mass_mₑ": 5.1, "effective_density_of_conduction_states_at_300_K_per_cm3": 2.9e+20, "conduction_bottom_at": "zone-boundary point k = (1, 0, −0.5)", "distance_to_the_next_conduction_band_eV": 0.1, "hole_mass_mₑ": 1.4, "hole_masses_by_direction_mₑ": {"along b": 1.3, "along c": 1.4, "normal to the bc plane": 1.4}, "hole_density_of_states_mass_mₑ": 3.1, "effective_density_of_valence_states_at_300_K_per_cm3": 1.4e+20, "valence_top_at": "zone-boundary point k = (1, 0, −0.5)", "distance_to_the_next_valence_band_eV": 2.86}, "structure": {"cell": {"a": 11.41, "b": 6.616, "c": 6.585, "beta": 125.24}, "sites": [["Ba", "2a", 0, 0, 0], ["Te", "2d", 0, 0.5, 0.5], ["F", "4i", 0.2779, 0, 0.2476], ["F", "8j", 0.0151, 0.2776, 0.293]], "relaxed_in": "r²SCAN", "starting_structure": "a calculated one from the Alexandria database"}, "ground_state": {"method": "r²SCAN", "program": "dft", "energy_above_hull_meV_per_atom": 149, "magnetic_order": "none"}, "notes_on_the_results": {"notes": ["The remaining notes are on the crystal's structure and ground state.", "Started from a learned potential's guess instead, DFT relaxes the crystal into another form, with space group R-3m and 16.03 Å³ per atom, which is 43 meV per atom lower.", "The crystal lies 149 meV per atom above another structure of this formula, one built by analogy with a form of PbTeF₆, in space group P2_1/c.", "Another structure of this formula, a measured one (COD 1521201) in space group Fdd2, lies 147 meV per atom below the crystal."]}, "run_times": {"this_property": ["r²SCAN single point with band energies (8 atoms, 48 k-points, bands at 88 k-points): 18 s on 4 vCPUs (AMD EPYC).", "r²SCAN single point with band energies, 4 runs (8 atoms, 48 k-points): from 7 s (bands at 265 k-points) to 14 s (bands at 320 k-points) on 16 vCPUs (AMD EPYC), summing to 42 s.", "BoltzTraP2, band interpolation and Boltzmann transport (8 atoms, 4 bands, 607 irreducible k-points): 9 s on 4 vCPUs (AMD EPYC).", "Together these used 13 vCPU-minutes."]}}